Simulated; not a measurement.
{"property": "adsorption energy", "adsorbate": "RuCpEt(CO)2", "adsorbate_name": "dicarbonyl(cyclopentadienyl)(ethyl)ruthenium", "adsorbate_formula": "C9H10O2Ru", "surface": "bare TiN(100)", "series": ["Adsorption of compounds of Ru on bare TiN(100), changing the ligands", "Adsorption of RuCpEt(CO)2 on the metals, nitrides and oxides that meet in selective deposition, changing the surface"], "definition": "The energy of the slab with one adsorbate, less those of the relaxed clean slab and the free adsorbate, so that a negative one means binding. It has no zero-point, thermal or spin–orbit term.", "method": "Plane-wave PAW DFT, with a dipole correction and Gaussian smearing of 0.2 eV, extrapolated to none. r²SCAN+rVV10 relaxed the slabs at a cutoff of 570 eV with a shifted 2×2 mesh, and their energies are single points with a Γ-centred 3×3 mesh. rev-vdW-DF2 and vdW-DF2 each relaxed the lowest structure and its references again, with no search of its own (so a looser form may be lower in it) and with the slab scaled to its own lattice, at 510 eV (570 for vdW-DF2). The free adsorbate is in a box, at Γ with 0.01 eV of smearing, relaxed from a conformer that the learned potential OrbMol chose. The DFT code's cutoffs are the middle of a smooth edge, and its single points have its search for lower electronic states. The slab's runs have no spin, and that with the adsorbate was tested for a magnetic state.", "slab": "The slab was cut from the bulk crystal, with 4 atomic layers. The lowest 2 are held at the bulk's places. Its cell has 52 Ti and 52 N, and one adsorbate on one side, which is 0.86 per nm².", "search": "The learned potential PET-MAD with D3 and another learned potential proposed poses from 240 starts and 48 further moves. DFT took a few steps in 14 trials, and went on to relax 2. The search was for the whole molecule, and didn't look for its reactions, whose products may lie much lower. A further search with PET-MAD, from 80 more starts, let the molecule's ligands slip on its metal, and DFT's trials include its best whole poses. Starts were put in contact, so a barrier may lie between the gas and a structure here.", "known_errors": "Against 5 measured energies of small molecules on RuO₂, IrO₂ and TiN, r²SCAN+rVV10 failed our check. It missed them by 0.47 eV on average (41% of their mean), mostly binding too strongly. The other methods' errors in the energies were 31% in rev-vdW-DF2, 17% in vdW-DF2 and 36% in RPBE. None of those adsorbates had Ru. Against the RPA on its own structures, on Cu, Ru, Mo and TiN, r²SCAN+rVV10 bound molecules more strongly by 0.42 eV on average (44%, in 38 cases), and atoms and radicals by 0.45 eV (12%, in 17). rev-vdW-DF2 did so by 21% and 13%. In 70 random cases, two searches that were at least as thorough as this one differed by over 0.05 eV in five (by up to 1.2 eV, or about 50%), and in a sixth only one of them found a minimum with the molecule whole. So a lower structure is missed in a few per cent or more. In 25 cases, 1.3 to 2 times the area moved the energy by 0.02 eV on average (1%), and 0.19 at most. On ten metallic faces two more held layers moved CO's and O's energies by 0.06 eV on average (2%), and by 0.13 at most. ", "adsorption_energy_eV": {"r²SCAN+rVV10": -1.76, "rev-vdW-DF2": -1.28, "vdW-DF2": -1.01}, "agreement": "The 3 functionals agree on the sign. They span 0.75 eV, or 43% of r²SCAN+rVV10's value.", "log10_of_the_desorption_rate_per_s": {"about": "Only an estimate, which takes the binding energy for the barrier. Its prefactor of 1e16 per second is assumed, and could be off by two or three powers of ten. Each 0.1 eV of error in the energy is about another, and r²SCAN+rVV10 mostly binds too strongly, so the true rate is probably higher, and may lie outside the range. A reaction may come first.", "150 °C": {"r²SCAN+rVV10": -5, "range_over_the_functionals": [-5, 4]}, "300 °C": {"r²SCAN+rVV10": 1, "range_over_the_functionals": [1, 7]}}, "in_r²SCAN+rVV10": {"geometry": {"about": "A bond here is a distance within 0.4 Å of the sum of two covalent radii, or 0.3 Å with H.", "binding": "2 of its O are each bonded to 1 Ti of the surface; 2 of its C are each bonded to 1 Ti of the surface.", "bonds_to_the_surface": {"adsorbate O (which had bonds to 1 C) to surface Ti (which had 5 N among its neighbours)": {"ang": [2.13, 2.15], "bond_index_ICOBI": [0.31, 0.3]}, "adsorbate C (which had bonds to 1 O and 1 Ru) to surface Ti (which had 5 N among its neighbours)": {"ang": [2.24, 2.28], "bond_index_ICOBI": [0.5, 0.46]}}, "height_of_its_lowest_C_over_the_outermost_N_and_Ti_ang": 2.11, "its_most_changed_bonds_free_and_adsorbed_ang": {"C–O": [[1.152, 1.231], [1.152, 1.225]], "Ru–C": [[2.29, 2.322], [2.294, 2.315], [1.847, 1.867], [2.291, 2.309]], "C–C": [[1.433, 1.42], [1.413, 1.422], [1.434, 1.425], [1.418, 1.424]]}, "largest_move_in_the_slab_but_for_H_ang": {"Ti": 0.48}, "shortest_distance_to_its_periodic_images_ang": 4.29}, "parts_of_the_energy_eV": {"straining_the_slab": 1.6, "straining_the_adsorbate": 1.62, "between_its_periodic_images_without_the_slab": 0.0, "joining_the_two_in_those_shapes": -4.98}, "rVV10's_term_within_the_whole_eV": -0.74, "bader_charges_e": {"net_on_the_adsorbate's_atoms": -1.21, "at_its_closest_bonds_before_and_after": {"adsorbate O (which had bonds to 1 C)": [-1.2, -1.26], "adsorbate C (which had bonds to 1 O and 1 Ru)": [0.98, 0.52], "surface Ti (which had 5 N among its neighbours)": [1.84, 1.93]}}, "dipole_of_the_free_adsorbate_debye": 3.34, "work_function_clean_and_covered_eV": [2.78, 2.96], "d_band_centre_of_the_clean_site_from_the_fermi_level_eV": {"Ti": 0.83}, "other_relaxed_structures": [{"binding": "2 of its O are each bonded to 1 Ti of the surface; 1 of its C is bonded to 1 N of the surface; its Ru is bonded to 1 Ti of the surface; 1 of its C is bonded to 1 Ti of the surface.", "closest_bonds": ["adsorbate O (which had bonds to 1 C) to surface Ti (which had 5 N among its neighbours), 2.08 Å", "adsorbate C (which had bonds to 1 O and 1 Ru) to surface N (which had bonds to 5 Ti), 1.39 Å"], "energy_from_the_same_zero_eV": -1.43}], "structure": {"about": "In Å, from the slab's nearest atom, with z along the outward normal.", "cell_ang": [[10.77, 0.0, 0.0], [0.0, 10.77, 0.0], [0.0, 0.0, 27.0]], "adsorbate": ["Ru 1.50 2.55 3.30", "C 1.30 2.71 5.57", "C 2.60 3.20 5.24", "C 3.32 2.12 4.66", "C 2.49 0.97 4.66", "C 1.24 1.33 5.23", "H 0.51 3.29 6.01", "H 2.95 4.21 5.37", "H 4.33 2.17 4.28", "H 2.75 -0.01 4.28", "H 0.39 0.68 5.36", "C -1.58 2.91 3.45", "C -0.31 3.70 3.16", "H -2.47 3.55 3.37", "H -1.56 2.48 4.45", "H -1.70 2.08 2.75", "H -0.21 4.54 3.85", "H -0.37 4.17 2.17", "C 2.36 3.73 2.14", "O 3.09 4.72 2.13", "C 0.81 1.31 2.09", "O 0.18 0.25 2.11"], "nearest_atoms_of_the_slab": ["Ti 0.00 0.00 0.00", "Ti 3.30 4.95 0.00", "Ti 1.64 2.47 0.38", "Ti -0.85 4.15 -0.10", "N -0.47 2.10 -0.03", "N 1.19 4.58 -0.03", "N 2.11 0.38 -0.02", "N 3.75 2.86 -0.01", "Ti -2.51 1.65 -0.11", "N -1.26 6.22 0.04", "N 0.41 -2.08 0.03", "N 2.88 7.04 0.03", "N -2.09 -0.42 0.04", "N 5.38 5.38 0.04", "N -2.92 3.73 0.04", "Ti 0.81 6.63 -0.11", "Ti 2.48 -1.67 -0.11", "Ti 5.80 3.31 -0.11"]}}, "as_the_other_functionals_relaxed_it": {"rev-vdW-DF2": {"lattice_longer_by_percent": 0.1, "bond_from_its_O_to_Ti_ang": 2.14}, "vdW-DF2": {"lattice_longer_by_percent": 2.5, "binding": "1 of its C is bonded to 1 Ti of the surface; 2 of its O are each bonded to 1 Ti of the surface.", "bond_from_its_C_to_Ti_ang": 2.15}}, "orbital_levels_from_the_vacuum_eV": {"about": "An empty level within 1.2 eV of the vacuum is left out.", "r²SCAN+rVV10": {"free_adsorbate": {"highest_filled": -5.7, "lowest_empty": -1.58}}}, "runs_below": "They are those on the slab with its adsorbate, and any that ran out of memory. The references' had like inputs, and are left out with their warnings. The first steps were stopped after six on purpose, which the DFT code can call a failure.", "run_times": ["relaxations with a learned potential, and not DFT (126 atoms): 20 s on one shared H100.", "search for poses with the learned potential PET-MAD-S 1.6.0 and D3, 2 runs (126 atoms): 1,159 to 1,197 s each on 16 vCPUs (AMD EPYC).", "r²SCAN+rVV10 first steps from several poses in the DFT code, 4 runs (126 atoms): 707 to 2,751 s each on 8 vCPUs (AMD EPYC, Intel Xeon).", "r²SCAN+rVV10 relaxation, 2 runs (126 atoms): 352 to 1,511 s each on 8 vCPUs (AMD EPYC).", "r²SCAN+rVV10 single point, 2 runs (126 atoms): 271 to 1,472 s each on 16 vCPUs (AMD EPYC).", "run in the DFT code that needed more memory: 362 s on 8 vCPUs (AMD EPYC).", "rev-vdW-DF2 relaxation (126 atoms): 1,021 s on 8 vCPUs (AMD EPYC).", "rev-vdW-DF2 single point (126 atoms): 97 s on 16 vCPUs (AMD EPYC).", "vdW-DF2 relaxation (126 atoms): 1,796 s on 8 vCPUs (AMD EPYC).", "vdW-DF2 single point (126 atoms): 149 s on 16 vCPUs (AMD EPYC)."]}